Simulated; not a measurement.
{"formula": "RbK3In2Cl6", "space_group": "C2/m", "property": "Bader charges", "method": {"name": "r²SCAN+rVV10, with Bader's analysis of the density", "program": "our DFT code", "known_error": "In our tests on over 100 crystals, our DFT code's and VASP's mean charges of an element differed by 0.01 e in the median, and by about 0.3 e at most, in perchlorates, where our DFT code's match a calculation with all the electrons."}, "notes": ["A Bader charge is not an oxidation state: in a salt it's usually smaller, and in an alloy it also counts how the atoms share the space.", "Our own script averages the atoms' charges, and gives any maximum of the density on a bond between two like atoms of a non-metal or metalloid to those atoms.", "The remaining notes are on the crystal's structure and ground state.", "The gap of a halide in r²SCAN+rVV10 is typically 25 to 35% too narrow, by our tests."], "structure": {"cell": {"a": 19.558, "b": 4.447, "c": 8.99, "beta": 104.33}, "sites": [["Rb", "2a", 0, 0, 0], ["K", "2c", 0, 0, 0.5], ["K", "4i", 0.333, 0, 0.1674], ["In", "4i", 0.3324, 0, 0.6652], ["Cl", "4i", 0.1654, 0, 0.5886], ["Cl", "4i", 0.1703, 0, 0.0796], ["Cl", "4i", 0.498, 0, 0.2594]], "relaxed_in": "r²SCAN+rVV10", "starting_structure": "a calculated one from the Alexandria database"}, "values": {"mean_charges_e": {"Rb": 0.85, "K": 0.85, "In": 0.77, "Cl": -0.82}, "mean_basin_volumes_Å3": {"Rb": 27.9, "K": 21.2, "In": 31.9, "Cl": 37.2}}, "ground_state": {"method": "r²SCAN+rVV10", "program": "our DFT code", "energy_above_hull_meV_per_atom": 64, "magnetic_order": "none"}, "run_times": {"this_property": ["Our DFT code, r²SCAN+rVV10 single point with Bader charges (12 atoms, 120 k-points): 17 s on 16 vCPUs (Intel Xeon)."]}}